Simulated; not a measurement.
{"formula": "FeNi2Rh5", "space_group": "I4/mmm", "property": "electric field gradients and quadrupole couplings", "method": {"name": "r²SCAN", "program": "our DFT code", "known_error": "In our tests on 74 crystals, none a known magnet or with a U, 83 quadrupole couplings lay typically 10% from the measured ones, but small ones can be far off, and in four salts with nearly degenerate d orbitals Fe's Mössbauer splittings were mostly 1.6 to 3 times too large."}, "notes": ["The gradients are for atoms at rest. Vzz is the tensor's principal value of largest size. A coupling is the size of eQVzz/h, for the isotope's tabulated quadrupole moment Q (Stone, IAEA, INDC(NDS)-0833, 2021). A site's number counts its element's sites in the structure's order.", "The gradient at Ni is less sure than the known error says. In our repeats of gradients over 0.3 × 10²¹ V/m² that passed our other checks, our DFT code's and VASP's sizes differed by over a quarter at 17 of 48 sites of Ni and 12 of 44 of Ir, against 4% of all others.", "The gradients are those of the magnetic state, whose order, uneven filling of the orbitals or slight distortion can give a site a gradient or an asymmetry that the structure's symmetry forbids. Where it makes a site's atoms differ, the largest is given. An NQR line leaves out the hyperfine field of that order, which would split it.", "The remaining notes are on the crystal's structure and ground state.", "r²SCAN puts the magnetic metals Cr, Fe and Co too low in energy beside many of their compounds, so one that has been made can seem unstable, most of all where that element is among its competing phases.", "r²SCAN can give a metal moments that are too large, or that the real one lacks, and can choose the wrong order."], "caution": "Some of these results are doubtful; see the notes after them.", "structure": {"cell": {"a": 3.747, "c": 14.722}, "sites": [["Fe", "2a", 0, 0, 0], ["Ni", "4e", 0, 0, 0.2507], ["Rh", "2b", 0, 0, 0.5], ["Rh", "8g", 0, 0.5, 0.129]], "relaxed_in": "r²SCAN", "starting_structure": "a calculated one from the Alexandria database"}, "values": {"sites": {"Fe": {"Vzz_1e21_V_per_m2": -0.96, "asymmetry": 0.0}, "Ni": {"Vzz_1e21_V_per_m2": -1.62, "asymmetry": 0.0, "Vzz_axis": "along c", "isotope": "61Ni", "quadrupole_coupling_size_MHz": 6.35, "highest_NQR_line_MHz": 3.18}, "Rh1": {"Vzz_1e21_V_per_m2": null}, "Rh2": {"Vzz_1e21_V_per_m2": 1.04, "asymmetry": 0.36}}}, "ground_state": {"method": "r²SCAN", "program": "our DFT code", "energy_above_hull_meV_per_atom": 43, "magnetic_order": "ferromagnetic"}, "notes_on_the_results": {"notes": ["In 10²¹ V/m², Vzz comes out as −0.25 (asymmetry 0.00) at Rh1. That isn't given as a value, since it changes much with the k-points.", "By Löwdin's projections, Ni's d orbitals hold 8.72 electrons, and dxy + dx²−y² − (dxz + dyz)/2 − dz² is −0.02, with z along the axis of Vzz. These counts move charge from anions to cations, so they compare only between sites with like neighbours, and to about 0.03 electron. A positive imbalance makes Vzz more positive, but uneven p orbitals, which aren't counted, often outweigh it.", "At Fe and Rh2, a coarser mesh of k-points may change the gradient by up to a quarter, or by 0.04 × 10²¹ V/m² where it is small."]}, "run_times": {"this_property": ["Our DFT code, r²SCAN single point with electric field gradients, 2 runs (8 atoms, spin-polarised): 64 s (1,728 k-points) and 1.7 min (3,888 k-points) on 16 vCPUs (AMD EPYC).", "Our DFT code, r²SCAN single point (8 atoms, 1,125 k-points, spin-polarised): 1.7 min on 4 vCPUs (AMD EPYC).", "Together these used 51 vCPU-minutes."]}}